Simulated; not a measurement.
{"formula": "MgAl2O4", "space_group": "Cmcm", "property": "point defect", "of": {"defect": "O vacancy", "site": ["O", "8f", 0, 0.2699, 0.6101]}, "method": {"name": "DD-RSH-CAM supercell at one k-point, with the atoms held where r²SCAN left them after a search in PBEsol, and corrected for its size", "program": "VASP 6.6.1, with our DFT code for the band gap and the permittivities, and pydefect 0.10.1 for the correction", "known_error": "Seven anion vacancies' levels were 0.2 eV from measured ones on average."}, "notes": ["In our tests on nine oxides of Zn, Cd or main-group metals, DD-RSH-CAM's gap was always wider than the measured one, by 0.7 eV on average. So this gap may be too wide, and levels may lie nearer one edge or both than is given.", "The remaining notes are on the crystal's structure and ground state.", "The gap in r²SCAN is typically 20 to 30% too narrow, by our tests."], "caution": "Some of these results are doubtful; see the notes after them.", "structure": {"cell": {"a": 2.775, "b": 9.17, "c": 9.372}, "sites": [["Mg", "4c", 0, 0.1113, 0.25], ["Al", "8f", 0, 0.3656, 0.0731], ["O", "4a", 0, 0, 0], ["O", "4c", 0, 0.4518, 0.25], ["O", "8f", 0, 0.2699, 0.6101]], "relaxed_in": "r²SCAN", "starting_structure": "a calculated one from the Open Quantum Materials Database"}, "values": {"host_band_gap_eV": 9.09, "stable_charges": [2, 1, 0], "further_charges_may_be_stable": true, "transition_levels": [{"charges": "+2/+1", "above_valence_band_eV": 4.87, "below_conduction_band_eV": 4.23}, {"charges": "+1/0", "above_valence_band_eV": 5.27, "below_conduction_band_eV": 3.82}]}, "ground_state": {"method": "r²SCAN", "program": "our DFT code", "energy_above_hull_meV_per_atom": 97, "magnetic_order": "none"}, "notes_on_the_results": {"notes": ["Charges from +2 to 0 were calculated, in a supercell of 112 atoms whose images lie 10.7 Å apart. There, at one mean-value k-point, away from Γ, VASP relaxed eight defect structures with PBEsol, and then, with r²SCAN, the best at each charge that the defect held. A relaxation stops, often at its first step in the second functional, once it is predicted to gain under 4 meV more in the first or 8 meV in the second, and that gain is counted. One that runs out of steps may have up to 50 meV left. The size correction (after Kumagai and Oba) uses a static permittivity of 11.5 to 18.4 by axis. Of three sites it is on the one that is lowest at a charge of +2, by 0.28 and 1.04 eV in PBEsol. Its other charges were started only there, and on another site its levels may differ.", "VASP then ran DD-RSH-CAM on three of the defect's structures and on the perfect cell, with the atoms held. Those are the states that were stable in r²SCAN or might become so, and the hybrid hasn't tested any other charge. The valence-band top is the perfect cell's highest level, moved by r²SCAN's step from its k-point to the true top, and the gap of 9.1 eV is DD-RSH-CAM's by our DFT code. DD-RSH-CAM's share of exact exchange falls from 100% at short range to 32% at long range, which is the inverse of the crystal's electronic permittivity, and is half way between at 0.3 Å.", "As the Fermi level rises through the gap, the defect's charge goes from +2 to +1, then 0. (+2/+1) lies 4.87 eV above the valence-band top and 4.23 eV below the conduction-band bottom. (+1/0) lies 5.27 eV above the valence-band top and 3.82 eV below the conduction-band bottom. No negative state was found to be stable in the gap.", "Counting from the valence-band top, the study from r²SCAN's energies, in HSE06's gap of 7.1 eV, has (+2/+1) at 3.55 eV; (+1/0) at 4.06 eV. That puts (+2/+1) 3.57 eV and (+1/0) 3.06 eV below HSE06's conduction-band bottom.", "At a charge of +2, its 3 nearest Al (at first 1.89 to 1.93 Å away) move about 0.2 Å outwards, and its 2 nearest Mg (at first 2.20 Å away) move about 0.25 Å outwards. At a charge of +1, with one unpaired electron, its 3 nearest Al (at first 1.89 to 1.93 Å away) move about 0.1 Å outwards, and its 2 nearest Mg (at first 2.20 Å away) move about 0.1 Å outwards. At a charge of 0, its 3 nearest Al (at first 1.89 to 1.93 Å away) move about 0.05 Å inwards, and its 2 nearest Mg (at first 2.20 Å away) move about 0.05 Å outwards.", "No run was made at a negative charge, since the search stops where PBEsol shows no level of the defect's own for more electrons, so such a state isn't ruled out.", "The remaining notes are on the crystal's structure and ground state.", "The crystal lies 97 meV per atom above another structure of this formula, a measured one (COD 9005807) in space group Fd-3m."]}, "run_times": {"this_property": ["Our DFT code, r²SCAN DFPT permittivity and Born charges with their ground state (14 atoms, 80 k-points, further k-points of its own for the field's response): 6 s on 16 vCPUs (AMD EPYC).", "Our DFT code, RPA@r²SCAN dielectric matrix at one q-point with its ground state (14 atoms, 5 k-points, 1,071 empty bands, 150 eV screening cutoff): 10 s on 16 vCPUs (AMD EPYC).", "Our DFT code, DD-RSH-CAM single point (14 atoms, 40 k-points): 15 s on 16 vCPUs (AMD EPYC).", "Our DFT code, DD-RSH-CAM's screened stand-in single point with band energies (14 atoms, 40 k-points, bands at 3 k-points): 24 s on 16 vCPUs (AMD EPYC).", "Our DFT code, r²SCAN single point (14 atoms, 80 k-points): 6 s on 4 vCPUs (AMD EPYC).", "Our DFT code, HSE06 single point with band energies (14 atoms, 40 k-points, bands at 3 k-points): 22 s on 16 vCPUs (AMD EPYC).", "Our DFT code, r²SCAN single point with band energies (14 atoms, 225 k-points, bands at 4 k-points): 14 s on 4 vCPUs (Intel Xeon).", "Our DFT code, r²SCAN DFPT Γ-point phonons, permittivity and Born charges with their ground state (14 atoms, 80 k-points, further k-points of its own for the field's response): 14 s on 16 vCPUs (AMD EPYC).", "pydefect, finite-size charge corrections, 10 runs: 1 to 2 s each on 4 vCPUs, summing to 19 s.", "Its runs, timed or not, include those on the perfect crystal, and the semilocal search for the defect's structures."]}}